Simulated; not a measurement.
{"material": "amorphous Al₃₈Sn₃₅In₂₇ oxide", "nominal_atomic_percent": {"Al": 14.21, "In": 10.09, "O": 62.62, "Sn": 13.08}, "how_its_cells_were_made": "The learned potential PET-MAD-S 1.6 cooled 6 melts of about 99 atoms (starting temperature 3600 to 3900 K) at 79 to 86 K/ps, with its pressure corrected to DFT's, to 45% of their starting temperature, and then to 300 K in a few ps. VASP, in r²SCAN+rVV10 without spin, then relaxed each glass's atoms and volume at 0 K. Springs kept the hot anions from pairing. So fast a quench leaves more disorder than a real glass has, and the composition may really crystallise or unmix.", "cell": "Number 6 of 6. One cell's values scatter about the glass's.", "atoms_in_the_cell": {"Al": 14, "In": 10, "O": 62, "Sn": 13}, "structure": {"method": "A learned potential's quench, last relaxed in r²SCAN+rVV10 by our DFT code.", "cubic_cell_side_angstrom": 10.579, "positions_angstrom": {"Al": [[4.44, 4.41, 4.67], [3.44, 6.96, 3.08], [5.69, 10.12, 5.54], [8.8, 3.56, 8.72], [5.4, 8.3, 1.72], [8.95, 5.21, 1.17], [3.62, 10.02, 0.28], [6.91, 10.22, 0.11], [1.61, 5.67, 4.85], [1.73, 5.31, 1.69], [1.25, 2.07, 8.96], [5.35, 5.37, 1.62], [0.47, 3.53, 6.74], [1.59, 6.09, 7.88]], "In": [[6.85, 2.85, 0.63], [8.12, 0.07, 3.07], [2.8, 1.46, 5.89], [10.42, 10.54, 0.49], [3.8, 7.01, 9.79], [3.92, 3.82, 9.41], [2.18, 9.44, 8.32], [4.26, 7.26, 6.13], [6.94, 6.83, 9.34], [0.17, 2.71, 3.7]], "O": [[3.27, 8.14, 4.5], [0.87, 9.22, 3.85], [7.01, 3.28, 5.35], [1.95, 2.59, 7.39], [0.98, 7.49, 8.71], [6.02, 8.38, 5.33], [5.55, 6.99, 0.42], [6.51, 1.19, 9.94], [7.18, 4.95, 1.71], [9.34, 0.27, 6.94], [4.26, 1.97, 1.81], [8.9, 8.82, 4.19], [7.09, 2.13, 2.62], [8.74, 6.72, 2.48], [2.66, 5.41, 9.09], [1.03, 0.42, 9.4], [7.58, 2.52, 7.83], [2.69, 8.67, 10.25], [3.78, 0.34, 9.3], [3.28, 5.53, 4.15], [5.2, 4.05, 0.39], [8.56, 3.75, 10.44], [8.22, 4.92, 7.66], [4.63, 10.56, 3.99], [4.42, 0.3, 6.57], [7.75, 5.91, 4.93], [0.25, 5.68, 0.77], [5.31, 9.78, 0.72], [6.81, 8.98, 2.55], [6.78, 10.43, 7.16], [3.91, 8.11, 7.95], [5.57, 5.43, 8.64], [3.44, 5.82, 1.44], [9.91, 8.35, 6.68], [0.08, 8.57, 1.34], [9.68, 3.0, 5.74], [4.94, 2.82, 7.9], [1.71, 3.74, 2.43], [8.34, 0.12, 1.02], [10.49, 6.41, 4.87], [7.02, 9.01, 9.43], [5.17, 5.29, 5.97], [0.15, 5.23, 7.35], [2.06, 1.17, 3.93], [2.47, 0.03, 1.48], [3.65, 8.46, 2.09], [7.75, 7.42, 7.47], [1.51, 6.54, 3.0], [2.28, 2.77, 10.24], [2.33, 6.33, 6.35], [9.59, 0.87, 4.35], [4.24, 2.71, 4.99], [9.64, 9.19, 9.51], [0.28, 1.6, 1.7], [9.33, 4.04, 2.78], [1.31, 3.93, 5.16], [6.88, 0.68, 4.77], [5.44, 6.8, 2.91], [1.62, 10.28, 6.45], [5.47, 4.17, 3.25], [10.37, 2.91, 8.43], [8.68, 6.41, 10.33]], "Sn": [[7.55, 4.24, 3.63], [8.22, 1.69, 6.03], [5.39, 0.87, 8.27], [5.25, 1.85, 3.48], [6.35, 4.21, 7.18], [10.37, 7.45, 10.29], [2.27, 2.04, 1.59], [2.79, 9.83, 3.42], [10.37, 7.63, 3.16], [8.4, 9.28, 7.91], [9.21, 6.37, 6.46], [10.47, 9.88, 5.48], [7.23, 7.55, 3.87]]}}, "density": {"method": "The volume that VASP's r²SCAN+rVV10 gave after the learned potential's quench.", "known_error": "It was 4% from the measured density (root mean square) in 45 oxide glasses and dense films.", "g_per_cm3": 5.7}, "thermal_conductivity": {"method": "Calculated by the harmonic theory of Allen and Feldman, in r²SCAN+rVV10 without spin, by our plane-wave PAW DFT code. That relaxed the cell's atoms again at its volume, to 0.003 eV/Å, and found its force constants by perturbation theory, at 500 eV and Γ. They were interpolated to 4×4×4 wavevectors, with the long-ranged forces of the Born charges. A mode's diffusivity sums its couplings to the others by the heat flux, and we gave that sum's delta function a Gaussian's standard deviation of 1.3 meV, which is four spacings of the lower half of the modes. The modes have Bose–Einstein statistics, and the structure is frozen at every temperature. Anharmonicity, the long free paths of sound waves, any electrons' heat and a film's interfaces are left out.", "known_error": "It usually reads low, and it failed its check on films. For about 55 bulk oxide glasses at room temperature, it gave a median 0.8 of the measured value, and 0.65 to 1.1 for eight in ten. About a quarter of those were measured as diffusivities, which we multiplied by our own heat capacities. For 19 oxide and nitride films the median was 0.8 too, but that range was 0.5 to 1.6, and it predicted the changes between one laboratory's films no better than assuming none. In–Zn and In–Ga–Zn oxides read 0.45 to 0.75, and no oxide of Hf or Zr could be checked. Other temperatures are nearly unchecked, and the cold values can be much lower still, as Si₃N₄'s was at 100 K.", "at_300_k_w_per_m_k": 0.853, "along_x_y_and_z_at_300_k_w_per_m_k": [0.872, 0.806, 0.88], "by_temperature_w_per_m_k": {"100 K": 0.415, "150 K": 0.582, "200 K": 0.703, "250 K": 0.79, "300 K": 0.853, "400 K": 0.93, "500 K": 0.974, "600 K": 1.0}}, "dielectric_response": {"method": "Perturbation theory in r²SCAN+rVV10 by our DFT code, on a shifted 2×2×2 mesh, with the ions' part from the harmonic modes at Γ. One soft mode can dominate that part in a cell.", "known_error": "These weren't themselves checked against measurements. In 356 oxide cells both constants were a median 2% above those of a method in VASP, whose static constant erred by about 25% against measured oxides. That one was 1.6 to 1.8 times too high for five of nine films with much La or Zr, and only 0.4 to 0.6 of the four highest measured constants, those of Nb₂O₅, SrTa₂O₆, LaLuO₃ and a bismuth borate.", "electronic_dielectric_constant": 3.83, "static_dielectric_constant": 13.0, "mean_born_charges_e": {"Al": 2.9, "In": 3.3, "O": -2.02, "Sn": 3.98}}, "run_times": ["r²SCAN+rVV10 relaxation, perturbation theory with a field and Allen–Feldman sums in our DFT code (99 atoms): 459 s on 16 vCPUs (AMD EPYC)."]}